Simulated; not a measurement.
{"formula": "SnSe", "space_group": "Cmcm", "property": "spin–orbit splittings at the band edges", "method": {"name": "r²SCAN with spin–orbit coupling", "program": "dft", "known_error": "In our tests on 11 semiconductors with no atom heavier than tellurium, r²SCAN's split-off energies were typically 5% under the measured ones (in Carrier and Wei, arXiv:cond-mat/0403409), while its gaps are usually too narrow, and its spin splittings have had only one test against measurement (Sakano et al., arXiv:1205.3005)."}, "notes": ["The bands, and so the gap, were made self-consistent with spin–orbit coupling, with no atom moved.", "The crystal has an inversion, which with time reversal keeps every level twofold, so no band's spins are split.", "Coordinates of k are in the reciprocal axes of the conventional cell.", "The remaining notes are on the crystal's structure and ground state.", "A crystal with this formula and space group has been made, but this one began from another, predicted structure, and needn't have the same arrangement of atoms."], "caution": "The crystal's structure or ground state is in some doubt; see the notes after the results.", "structure": {"cell": {"a": 3.854, "b": 11.49, "c": 6.038}, "sites": [["Sn", "4c", 0, 0.1563, 0.25], ["Se", "4c", 0, 0.8217, 0.25]], "relaxed_in": "r²SCAN+rVV10", "starting_structure": "a calculated one from the Materials Project"}, "values": {"r²SCAN_gap_without_the_coupling_eV": 0.46, "r²SCAN_gap_with_the_coupling_eV": 0.45, "valence_top_at": "near k = (0.11, 0.99, 0)", "conduction_bottom_at": "near k = (0.37, 0, 0)", "valence_spin_splitting_meV": 0, "valence_spin_splitting_coefficient_α_eV_Å": 0, "conduction_spin_splitting_meV": 0, "conduction_spin_splitting_coefficient_α_eV_Å": 0}, "measured": ["Measured on SnSe (B29, Pnma): band gap 0.88 eV.", "Measured on SnSe (orthorhombic GeS type, Pnma): band gap 0.9 eV.", "Measured on SnSe (Pnma): band gap 0.88 eV (polycrystal, 95% dense, UV-Vis-NIR reflectance)."], "ground_state": {"method": "r²SCAN+rVV10", "program": "dft", "energy_above_hull_meV_per_atom": 128, "magnetic_order": "none"}, "notes_on_the_results": {"notes": ["Without the coupling, neither edge is a threefold level that lies clear of the other bands, so no split-off energy is given.", "The remaining notes are on the crystal's structure and ground state.", "The crystal lies 128 meV per atom above another structure of this formula, one from the Materials Project in space group Pnma.", "In r²SCAN+rVV10, a gap as narrow as this crystal's is often half the real one, or less."]}, "run_times": {"this_property": ["r²SCAN single point, 2 runs (4 atoms): 5 s (72 k-points) and 8 s (288 k-points) on 4 vCPUs.", "r²SCAN single point with band energies, 3 runs (4 atoms, 162 k-points): from 8 s (bands at 25 k-points) to 13 s (bands at 192 k-points) on 4 vCPUs, summing to 30 s.", "r²SCAN+SOC single point with band energies (4 atoms, 120 k-points, with a search for the band edges over many further k-points): 7 s on 16 vCPUs (AMD EPYC).", "Together these used 4.7 vCPU-minutes."]}}